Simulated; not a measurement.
{"formula": "BaCoP2O7", "space_group": "P2_1/c", "property": "effective masses", "method": {"name": "r²SCAN+U without spin–orbit coupling or phonons, as the bare bands' conductivity masses, averaged over each edge's carriers at 300 K", "program": "The DFT code and BoltzTraP2 26.3.1"}, "notes": ["A carrier's mass is the harmonic mean over directions.", "The distance to the next band is the least at one k-point, among the states within 0.1 eV of the edge.", "The moments are held in their order, which a real crystal may have lost at 300 K. Another order, even of nearly the same energy, can halve or double a heavy mass.", "Values are capped at 50 mₑ. A heavier mass is only rough, and the interpolation's noise can make it far too light.", "These masses can depend strongly on the U, and with the same U two codes differed by a quarter in one of our tests. Real carriers in such a crystal may hop as small polarons, which are left out.", "Coordinates of k are in the reciprocal axes of the conventional cell.", "The remaining notes are on the crystal's structure and ground state.", "In our tests on oxides, the gap in r²SCAN with a U missed measured ones by 0.5 eV on average, and was about as often too wide as too narrow.", "r²SCAN+U can choose the wrong magnetic order, or give one to a crystal that really has none."], "caution": "Some of these results are doubtful; see the notes after them.", "structure": {"cell": {"a": 5.516, "b": 8.435, "c": 13.921, "beta": 112.55}, "sites": [["Ba", "4e", 0.062, 0.1407, 0.2832], ["Co", "4e", 0.4235, 0.1564, 0.6095], ["P", "4e", 0.2015, 0.6902, 0.0162], ["P", "4e", 0.4164, 0.5475, 0.6602], ["O", "4e", 0.073, 0.1649, 0.4849], ["O", "4e", 0.2197, 0.6728, 0.9102], ["O", "4e", 0.2753, 0.6267, 0.5471], ["O", "4e", 0.293, 0.0779, 0.8048], ["O", "4e", 0.3026, 0.6254, 0.7333], ["O", "4e", 0.3413, 0.1265, 0.1473], ["O", "4e", 0.4052, 0.5896, 0.1005]], "relaxed_in": "r²SCAN+U (U = 2.3 eV on Co)", "starting_structure": "a guess, made by putting other elements into a known structure and scaling its cell"}, "values": {"electron_mass_mₑ": "over 50", "electron_masses_by_direction_mₑ": {"along a": 40, "along b": "over 50", "normal to the ab plane": "over 50"}, "electron_density_of_states_mass_mₑ": 22, "effective_density_of_conduction_states_at_300_K_per_cm3": 2.5e+21, "conduction_bottom_at": "zone-boundary point k = (0, 0.5, 0)", "distance_to_the_next_conduction_band_of_its_spin_eV": 0.0, "hole_mass_mₑ": 18, "hole_masses_by_direction_mₑ": {"at 10° from the normal to the bc plane": 11, "along b": 24, "at 10° from c": 26}, "hole_density_of_states_mass_mₑ": 9.1, "effective_density_of_valence_states_at_300_K_per_cm3": 6.8e+20, "valence_top_at": "zone-boundary point k = (0, 0.5, 0)", "distance_to_the_next_valence_band_of_its_spin_eV": 0.0}, "ground_state": {"method": "r²SCAN+U", "program": "dft", "energy_above_hull_meV_per_atom": 7, "magnetic_order": "antiferromagnetic", "kind_of_order_is_decided_in_this_method": false}, "notes_on_the_results": {"notes": ["Electrons, whose edge lies at the zone-boundary point k = (0, 0.5, 0): 39.5 mₑ along a, 60 along b and 1800 normal to the ab plane, with a harmonic mean of 70. Their density-of-states mass, with all bands and valleys, is 21.5 mₑ. Two bands of one spin meet at the edge, to within 5 meV.", "The remaining notes are on the crystal's structure and ground state.", "The crystal lies 7 meV per atom above another structure of this formula, a measured one (COD 1001375) in space group P-1.", "The magnetic order is undecided, since the lowest states are too close to rank with confidence."], "on_the_method": {"known_error": "We have no test on magnets or on bands as narrow as its electrons' and holes', whose masses depend strongly on the functional and the U, and whose real carriers often hop as small polarons."}}, "run_times": {"this_property": ["r²SCAN+U single point with band energies, 7 runs (44 atoms, 60 k-points, spin-polarised): from 61 s (bands at 1 k-point) to 9.0 min (bands at 160 k-points) on 16 vCPUs, summing to 27 min.", "BoltzTraP2, band interpolation and Boltzmann transport (44 atoms, 16 bands, 67 irreducible k-points): 5 s on 4 vCPUs (Intel Xeon).", "Together these used 7.3 vCPU-hours."]}}